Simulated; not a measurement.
{"formula": "La2NiO3F2", "space_group": "Cccm", "property": "vacancy", "of": {"defect": "F vacancy", "charge": 0}, "method": {"name": "r²SCAN+U (U = 2.4 eV on Ni) supercell, relaxed in a fixed cell", "program": "dft", "known_error": ""}, "notes": ["It is in an antiferromagnetic supercell of 96 atoms that repeats every 11.3 Å.", "With a U, the energy of elemental F has a shift that is fitted to measured formation enthalpies.", "In the compound the chemical potential of F is at most its element's, and wherever it is lower, the vacancy costs less by as much.", "Only the neutral defect was calculated, though in a crystal with a gap a charged one may cost less.", "The remaining notes are on the crystal's structure and ground state.", "In our tests on oxides of divalent Mn or Ni, the gap in r²SCAN with a U was mostly too narrow, by up to 1.8 eV.", "r²SCAN+U can choose the wrong magnetic order, or give one to a crystal that really has none."], "structure": {"cell": {"a": 5.802, "b": 12.98, "c": 5.65}, "sites": [["La", "8l", 0.2153, 0.8912, 0], ["Ni", "4e", 0.25, 0.25, 0], ["O", "4a", 0, 0, 0.25], ["O", "8h", 0, 0.2265, 0.25], ["F", "8l", 0.1381, 0.4094, 0]], "relaxed_in": "r²SCAN+U (U = 2.4 eV on Ni)", "starting_structure": "a calculated one from the Open Quantum Materials Database"}, "values": {"formation_energy_with_its_atom_put_in_its_element_eV": 5.57, "element_as": "F₂'s fitted energy", "change_of_net_moment_muB": 1.0}, "ground_state": {"method": "r²SCAN+U", "program": "dft", "energy_above_hull_meV_per_atom": 108, "magnetic_order": "antiferromagnetic"}, "notes_on_the_results": {"notes": ["Relaxing moves the nearest atoms: 1 Ni by 0.13 Å inwards; 1 La by under 0.01 Å. The only distance that shortens by 0.4 Å or more, to under 3.6 Å, is F–F, from 3.68 to 3.14 Å.", "The crystal's gap in r²SCAN+U is 3.24 eV, and the vacancy leaves 3.0 electrons in it, about 0.5 eV above the valence band, and 1.0 electrons in it, about 1.3 eV above the valence band. Its empty levels lie down to about 0.2 eV under the conduction band, and further filled levels lie up to about 0.3 eV above the valence band.", "Taken as a simple anion's, the vacancy frees one electron. A U can hold it on single atoms, so relaxations were started with it on chosen atoms, and with none chosen. In the lowest, it goes mainly to 1 Ni at 2.2 Å from the empty site. The moment within that atom's sphere is 1.1 μB, against 1.7 in the crystal. Of the three starts, one ended in that state. The start on 1 Ni at 2.2 Å ended with it on 1 Ni at 2.2 Å, 0.08 eV higher. The start with none chosen ended with it on 1 Ni at 2.2 Å, 0.08 eV higher. Other placements may be lower.", "The vacancy is set against the supercell relaxed without it, which lies 0.06 eV under the undistorted crystal. A learned potential (PET-OMat) gave DFT its first guess, and found no other low minimum by pushing the atoms around this vacancy."]}, "run_times": {"this_property": ["The learned potential PET-OMat, relaxations of a supercell with a vacancy (95 atoms, 1 defect position): 62 s on 16 vCPUs (AMD EPYC).", "r²SCAN+U relaxation in a fixed cell, 4 runs (8 k-points, spin-polarised): from 2.0 min (95 atoms, 7 steps) to 9.0 min (95 atoms, 8 steps) on 16 vCPUs, summing to 16 min.", "r²SCAN+U single point (16 atoms, 48 k-points, spin-polarised): 18 s on 4 vCPUs (Intel Xeon).", "r²SCAN+U single point, 3 runs (spin-polarised): from 14 s (16 atoms, 96 k-points) to 3.8 min (96 atoms, 16 k-points) on 16 vCPUs (Intel Xeon), summing to 7.3 min.", "Together these used 6.4 vCPU-hours.", "Its runs, timed or not, include those on the perfect crystal, but not any shared ones behind its element's energy."]}}